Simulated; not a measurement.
{"formula": "Bi3In5S12", "space_group": "C2/m", "property": "point defect", "of": {"defect": "N on S's site", "site": ["S", "4i", 0.193, 0, 0.3482]}, "method": {"name": "r²SCAN supercell at one k-point, searched from several starting structures in PBEsol, corrected for its size, and set against HSE06's band edges", "program": "VASP 6.6.1, with our DFT code for the band edges and the permittivity, and pydefect 0.10.1 for the correction", "known_error": "Twenty-four acceptors' levels were 0.26 eV from measured ones on average, and mostly too deep; formation energies were 0.5 eV off for Schottky and Frenkel pairs, nearly all in halides, and a like calculation of neutral oxygen vacancies was 0.8 eV off."}, "notes": ["N₂ is taken as no richer than at 1000 K and 1 bar, and all else is at 0 K.", "The remaining notes are on the crystal's structure and ground state.", "With spin–orbit coupling a gap in r²SCAN is usually too narrow, so it needn't be nearer the real one than the gap without."], "caution": "Some of these results are doubtful; see the notes after them.", "structure": {"cell": {"a": 33.423, "b": 3.892, "c": 14.464, "beta": 90.36}, "sites": [["Bi", "4i", 0.1344, 0, 0.4855], ["Bi", "4i", 0.3228, 0, 0.7699], ["Bi", "4i", 0.447, 0, 0.2902], ["In", "2a", 0, 0, 0], ["In", "2c", 0, 0, 0.5], ["In", "4i", 0.0698, 0, 0.22], ["In", "4i", 0.2179, 0, 0.9161], ["In", "4i", 0.3264, 0, 0.2799], ["In", "4i", 0.4022, 0, 0.0059], ["S", "4i", 0.0057, 0, 0.3187], ["S", "4i", 0.0621, 0, 0.9013], ["S", "4i", 0.1144, 0, 0.6816], ["S", "4i", 0.1251, 0, 0.1028], ["S", "4i", 0.193, 0, 0.3482], ["S", "4i", 0.2217, 0, 0.7372], ["S", "4i", 0.2277, 0, 0.0902], ["S", "4i", 0.3185, 0, 0.4591], ["S", "4i", 0.3376, 0, 0.1016], ["S", "4i", 0.397, 0, 0.6897], ["S", "4i", 0.4472, 0, 0.4729], ["S", "4i", 0.4661, 0, 0.8947]], "relaxed_in": "r²SCAN", "starting_structure": "a calculated one from the Materials Project"}, "values": {"host_band_gap_eV": 2.09, "stable_charges": [3, -1], "transition_levels": [{"charges": "+3/-1", "above_valence_band_eV": 0.86, "below_conduction_band_eV": 1.23}], "formation_energy_with_fermi_level_at_valence_band_top_eV": {"+3": 0.36, "+2": 1.5, "+1": 2.28, "0": 3.24, "-1": 3.8}, "formation_energy_with_fermi_level_in_mid_gap_eV": 2.76, "growth_for_these_energies": {"favours_the_defect": "most", "chemical_potentials_from_elements_at_0_K_eV": {"N": -1.03, "S": -0.73}, "in_equilibrium_with": ["the phases into which the crystal would decompose, in its place", "elemental Bi", "N₂ gas at 1000 K and 1 bar", "solid In₂S₃ from the Materials Project", "solid BiInS₃ (structure by analogy)"]}, "unpaired_electrons": {"+3": 2, "-1": 0}, "capture_of_a_carrier": {"charge_before": 0, "captures": "electron", "zero_phonon_line_eV": 1.52, "relaxation_energy_eV": 0.79, "mean_phonon_energy_meV": 21, "huang_rhys_factor": 37.2, "classical_barrier_to_nonradiative_capture_eV": 0.17, "emission_peak_if_radiative_eV": 0.74, "emission_width_at_300_K_eV": 0.49}}, "ground_state": {"method": "r²SCAN", "program": "our DFT code", "energy_above_hull_meV_per_atom": 10, "magnetic_order": "none"}, "notes_on_the_results": {"notes": ["Charges from +3 to −1 were calculated, in a supercell of 120 atoms whose images lie 11.7 Å apart. There, at one mean-value k-point, away from Γ, VASP relaxed 22 defect structures with PBEsol, and then, with r²SCAN, the best at each charge that the defect held. A relaxation stops, often at its first step in the second functional, once it is predicted to gain under 4 meV more in the first or 8 meV in the second, and that gain is counted. One that runs out of steps may have up to 50 meV left. The size correction (after Kumagai and Oba) uses a static permittivity of 28 to 62 by axis. Of three sites it is on the one that is lowest at a charge of −1, by 0.09 and 0.49 eV in PBEsol. Its other charges were started only there, and on another site its levels may differ. Of the twelve sites that S has, only three were calculated.", "Aligned by the mean electrostatic potential, HSE06's valence-band top lies 0.33 eV below r²SCAN's, and its conduction-band bottom 0.12 eV above r²SCAN's, whose gap is 1.64 eV with the supercell's settings. These values leave out spin–orbit coupling, which narrows the ground state's gap by 0.12 eV. Unless it is said below, a deep level stays put while those edges move, so its depth changes by that edge's shift.", "The level (+3/−1) takes more than one electron at once (negative U), and there the charge +2 lies 0.28 eV higher, +1 lies 0.20 eV higher and 0 lies 0.30 eV higher.", "At a charge of −1, it has 3 Bi at 2.21 Å, where S had 3 Bi at 2.64 to 2.80 Å, and lies 0.4 Å off the site. At a charge of +3, with two unpaired electrons and 60% of the atoms' spin on one N, it has 1 S at 1.57 Å and 1 Bi at 2.57 Å, where S had 3 Bi at 2.64 to 2.80 Å (of which 2 Bi are now 3.09 to 4.17 Å away), and lies 2.3 Å off the site.", "At a charge of +1 it or the atoms near it can rearrange, but the best such structure that was found misses being stable by 0.20 eV where it comes nearest: it has 1 S at 1.73 Å and 2 Bi at 2.21 to 2.28 Å, where S had 3 Bi at 2.64 to 2.80 Å (of which 1 Bi is now 4.28 Å away), and lies 1.2 Å off the site.", "These energies put the crystal 10 meV per atom above its competing phases of other formulas, which is within the functional's error, so it is taken as level with them, which narrows the chemical potentials' range or fixes them.", "At a charge of 0 the defect can capture an electron from the conduction-band bottom, which frees 1.52 eV. The atoms then move, by 5.2 amu^½ Å in mass-weighted distance, and give 0.79 eV to phonons, so the emission peaks at 0.74 eV. Of that relaxation, 0.12 eV is the correction for the cell's size, mostly for the ions' polarisation beyond it. The motion and its forces are only those within the cell. By the forces that set off that motion, the phonons' mean energy is 21 meV, and so the Huang–Rhys factor is 37. That makes the band 0.30 eV wide at half its height in the cold, and 0.49 eV at 300 K. The two states' parabolas cross 0.17 eV up, which is the classical barrier to capture without light. Any error in HSE06's gap passes into these energies. This capture is at the level (0/−1), 0.56 eV above the valence-band top and 1.52 eV below the conduction-band bottom. That isn't among the levels above, since the state at a charge of 0 misses being stable by 0.30 eV where it comes nearest. In that state, with one unpaired electron and 74% of the atoms' spin on one N, it has 3 Bi at 2.35 Å, where S had 3 Bi at 2.64 to 2.80 Å, and lies 0.6 Å off the site. Stiff modes rule the phonons' mean energy, so the Huang–Rhys factor is a lower bound. In our tests in GaN, this method's emission peaks were 0.15 to 0.9 eV too low.", "Each charge's spin was chosen at a k-point that splits degenerate levels, and in PBEsol unless another came close there, so a higher one may be the true one. At a charge of +3 it has moved so far that it is really an interstitial beside a vacancy. Only the nearest neighbours are listed, so longer bonds may be left out.", "The remaining notes are on the crystal's structure and ground state.", "The ground state's band edges weren't searched for again with spin–orbit coupling, so its gap with that may be too wide.", "Spin–orbit coupling narrows the gap in r²SCAN little, if at all. In our tests on such compounds of Pb, Bi or Po, that gap was typically 20 to 30% narrower than HSE06's, which may itself be too wide."]}, "run_times": {"this_property": ["Our DFT code, r²SCAN single point (40 atoms, 20 k-points): 7 s on 16 vCPUs (AMD EPYC).", "Our DFT code, HSE06 single point with band energies (40 atoms, 10 k-points, bands at 4 k-points): 4.7 min on 32 vCPUs (AMD EPYC).", "Our DFT code, r²SCAN single point with band energies (40 atoms, 40 k-points, bands at 4 k-points): 12 s on 16 vCPUs (AMD EPYC).", "Our DFT code, r²SCAN DFPT Γ-point phonons, permittivity and Born charges with their ground state (40 atoms, 40 k-points, further k-points of its own for the field's response): 10 min on 16 vCPUs (AMD EPYC).", "Our DFT code, r²SCAN DFPT Γ-point phonons with their ground state (40 atoms, 96 k-points): 39 min on 16 vCPUs (AMD EPYC).", "pydefect, finite-size charge corrections, 33 runs: 2 to 9 s each on 4 vCPUs (AMD EPYC), summing to 1.8 min.", "Its runs, timed or not, include those on the perfect crystal, and any on an element, but not those behind its hull of competing phases."]}}